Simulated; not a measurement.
{"material": "PtCoO₂ on diamond(001)", "family": "contacts to diamond", "design": {"semiconductor": "diamond", "face": "(001)", "contact": "PtCoO2", "termination": null}, "name": "PtCoO₂ on diamond(001)", "semiconductor": "diamond", "semiconductor_face": "(001)", "contact": "PtCoO2", "contact_structure": "delafossite", "contact_space_group": "R-3m", "spin": "none, so any magnetic order is left out", "terminating_element": null, "segregated_element": null, "method": "Periodic cells of alternating semiconductor and contact, each with two interfaces and its own orientation of the contact, which takes the strain. The learned potential PET-MAD chose each cell's endings and arrangement. Our DFT code then relaxed all but the semiconductor's middle in r²SCAN (PAW, 480 eV). A barrier joins r²SCAN's Fermi level to the bulk's HSE06 band edges through the electrostatic potential in that middle, with spin–orbit coupling in the valence edge. It and the interface energy are means of the cell's two interfaces. The interface energy is against the bulk semiconductor and the strained contact, whose strain energy is the learned potential's, at the chemical potentials given, which are in the middle of any range that is left free, and against the pure element for any added atoms. That with no reservoir has each cell at the potentials that favour it least, of those that the two crystals allow. A relaxation has settled once its forces are under 0.12 eV/Å and the next step promises under 0.03 eV, or once they are under 0.35 eV/Å and two steps have gained under 0.03 eV.", "check_against_measurements": {"summary": "This method failed its comparison with measurements on such contacts. Against published hole barriers of 38 contacts on bare or terminated diamond, it was 0.62 eV off (root mean square), and 0.31 eV too high on average. The difference between two contacts or terminations was 0.66 eV off, which ties with the 0.67 eV of predicting none. Compounds and interface energies are unchecked. That comparison came before terminated faces were made to keep their order, and a rerun of most of those cases was no better. The calculated gap is 5.30 eV, against a measured 5.47 (as quoted by Baumann and Nemanich, Journal of Applied Physics 83, 2072, 1998). So these values are this method's, and aren't known to be a real contact's.", "properties": {}}, "notes": ["every interface is clean and at 0 K; the search lets the outer 3 to 4 Å of each crystal mix, which for a reactive metal can take up most or all of the contact, as that may be only 11 Å thick", "the search is short and can miss the lowest arrangement, and the barriers have no image lowering or band bending", "the k-mesh is shifted to leave out the zone's centre, so states at a band's very edge aren't sampled; a negative barrier means that the Fermi level lies in the band, and its size is rough", "VASP supplied the band edges' small steps from the k-mesh to the true extrema, and the spin–orbit shift"], "electron_barrier_eV": 3.2, "hole_barrier_eV": 2.09, "hse06_band_gap_eV": 5.3, "interface_energy_J_per_m2": 2.39, "interface_energy_with_no_reservoir_J_per_m2": 4.43, "values_are": "means over the cells", "cells_without_a_result": 0, "barrier_standard_error_eV": 0.12, "barrier_standard_error_is": "from these cells' scatter", "chemical_potentials_against_the_elements_eV": {"C": 0.0, "Pt": -1.44, "Co": -1.44, "O": -0.72}, "cells": [{"contact_face": "(0001)", "contact_strains_percent": [3.0, 2.0], "area_angstrom2": 50.7, "formula": "C144Co20O43Pt14", "electron_barrier_eV": 3.33, "hole_barrier_eV": 1.97, "interface_energy_J_per_m2": 2.31, "rough_electron_barriers_at_the_semiconductors_upper_and_lower_faces_from_the_field_in_its_middle_eV": [3.24, 3.42], "k_mesh": [6, 4, 1], "largest_force_eV_per_angstrom": 0.335, "relaxation_settled": true, "thickest_mixed_layer_angstrom": 0.0, "contact_atoms": 77, "contact_atoms_over_3.6_angstrom_from_the_semiconductors": 42, "structure_from_the_learned_potential": {"lattice_angstrom": [[-5.035, 0.0, 0.0], [-2.518, -10.071, 0.0], [0.962, -2.706, 31.639]], "species": ["O", "O", "O", "O", "O", "O", "O", "Co", "Co", "Co", "Co", "Co", "Co", "Co", "O", "O", "O", "O", "O", "O", "O", "O", "C", "C", "C", "C", "C", "C", "C", "C", "C", "C", "C", "C", "C", "C", "C", "C", "C", "C", "C", "C", "C", "C", "C", "C", "C", "C", "C", "C", "C", "C", "C", "C", "C", "C", "C", "C", "C", "C", "C", "C", "C", "C", "C", "C", "C", "C", "C", "C", "C", "C", "C", "C", "C", "C", "C", "C", "C", "C", "C", "C", "C", "C", "C", "C", "C", "C", "C", "C", "C", "C", "C", "C", "C", "C", "C", "C", "C", "C", "C", "C", "C", "C", "C", "C", "C", "C", "C", "C", "C", "C", "C", "C", "C", "C", "C", "C", "C", "C", "C", "C", "C", "C", "C", "C", "C", "C", "C", "C", "C", "C", "C", "C", "C", "C", "C", "C", "C", "C", "C", "C", "C", "C", "C", "C", "C", "C", "C", "C", "C", "C", "C", "C", "C", "C", "C", "C", "C", "C", "C", "C", "C", "C", "C", "C", "O", "O", "O", "O", "O", "O", "O", "Co", "Co", "Co", "Co", "Co", "Co", "O", "O", "O", "O", "O", "O", "O", "Pt", "Pt", "Pt", "Pt", "Pt", "Pt", "Pt", "O", "O", "O", "O", "O", "O", "O", "Co", "Co", "Co", "Co", "Co", "Co", "Co", "O", "O", "O", "O", "O", "O", "O", "Pt", "Pt", "Pt", "Pt", "Pt", "Pt", "Pt"], "cartesian_positions_angstrom": [[-1.731, -1.255, -11.552], [-1.944, -6.995, -11.369], [-6.936, -9.902, -11.396], [-4.462, -5.573, -11.369], [-4.416, -2.654, -11.384], [-4.481, -8.48, -11.315], [-1.97, -4.094, -11.3], [-5.258, -10.144, -10.516], [-2.737, -2.427, -10.508], [-2.828, -5.632, -10.421], [-5.264, -1.236, -10.456], [-5.343, -6.949, -10.428], [-2.788, -8.46, -10.387], [-5.31, -4.116, -10.378], [-6.252, -5.388, -9.384], [-3.737, -7.202, -9.383], [-1.234, -2.563, -9.327], [-3.765, -10.01, -9.315], [-3.916, -0.072, -9.169], [-3.785, -4.743, -9.134], [-6.3, -7.846, -9.141], [-3.9, -2.498, -9.151], [-6.296, -5.547, -7.979], [-3.772, -7.035, -7.979], [-1.253, -0.434, -7.974], [-1.243, -2.088, -7.981], [-3.796, -5.39, -7.918], [-6.303, -7.194, -7.924], [-3.779, -0.446, -7.897], [-3.77, -2.088, -7.895], [-2.522, -5.125, -7.135], [-2.529, -7.479, -7.137], [-5.055, -5.121, -7.126], [-2.503, -0.086, -7.132], [-5.032, -7.47, -7.138], [-5.044, -0.094, -7.11], [-2.495, -2.446, -7.134], [-5.04, -2.435, -7.109], [-5.022, -8.815, -6.317], [-2.498, -3.784, -6.309], [-2.535, -8.822, -6.31], [-5.057, -3.776, -6.307], [-2.521, -6.305, -6.152], [-5.038, -6.298, -6.147], [-2.502, -1.268, -6.148], [-5.052, -1.264, -6.136], [-6.296, -8.809, -5.392], [-3.78, -3.784, -5.393], [-3.778, -8.812, -5.379], [-1.258, -3.78, -5.372], [-6.3, -6.301, -5.292], [-3.779, -6.295, -5.292], [-3.777, -1.263, -5.302], [-1.259, -1.262, -5.283], [-3.776, -5.028, -4.449], [-1.259, -5.031, -4.445], [-6.293, -10.067, -4.457], [-3.776, -7.564, -4.444], [-6.293, -7.567, -4.448], [-3.775, -2.529, -4.456], [-3.779, -10.063, -4.446], [-1.261, -2.529, -4.442], [-5.036, -10.071, -3.561], [-5.036, -7.553, -3.561], [-5.036, -5.036, -3.561], [-2.518, -10.071, -3.561], [-2.518, -7.553, -3.561], [-2.518, -5.036, -3.561], [-2.518, -2.518, -3.561], [-5.036, -2.518, -3.561], [-5.036, -8.812, -2.67], [-5.036, -6.294, -2.67], [-5.036, -3.777, -2.67], [-2.518, -8.812, -2.67], [-2.518, -6.294, -2.67], [-2.518, -3.777, -2.67], [-2.518, -1.259, -2.67], [-5.036, -1.259, -2.67], [-1.259, -1.259, -1.78], [-3.777, -8.812, -1.78], [-3.777, -6.294, -1.78], [-3.777, -1.259, -1.78], [-6.294, -8.812, -1.78], [-6.294, -6.294, -1.78], [-1.259, -3.777, -1.78], [-3.777, -3.777, -1.78], [-3.777, -10.071, -0.89], [-3.777, -7.553, -0.89], [-3.777, -5.036, -0.89], [-3.777, 0.0, -0.89], [-6.294, -7.553, -0.89], [-6.294, -5.036, -0.89], [-1.259, -2.518, -0.89], [-3.777, -2.518, -0.89], [-5.036, -2.518, 0.0], [-2.518, -10.071, 0.0], [-2.518, -7.553, 0.0], [-2.518, -2.518, 0.0], [-5.036, -10.071, 0.0], [-5.036, -7.553, 0.0], [-5.036, -5.036, 0.0], [-2.518, -5.036, 0.0], [-5.036, -1.259, 0.89], [-2.518, -8.812, 0.89], [-2.518, -6.294, 0.89], [-2.518, -1.259, 0.89], [-5.036, -8.812, 0.89], [-5.036, -6.294, 0.89], [-5.036, -3.777, 0.89], [-2.518, -3.777, 0.89], [-3.777, -3.777, 1.78], [-3.777, -1.259, 1.78], [-6.294, -8.812, 1.78], [-1.259, -3.777, 1.78], [-1.259, -1.259, 1.78], [-3.777, -8.812, 1.78], [-3.777, -6.294, 1.78], [-6.294, -6.294, 1.78], [-3.777, -2.518, 2.67], [-6.294, -10.071, 2.67], [-6.294, -7.553, 2.67], [-1.259, -2.518, 2.67], [-3.777, -10.071, 2.67], [-3.777, -7.553, 2.67], [-3.777, -5.036, 2.67], [-1.259, -5.036, 2.67], [-2.518, -5.036, 3.561], [-2.518, -2.518, 3.561], [-5.036, -10.071, 3.561], [-5.036, -5.036, 3.561], [-5.036, -2.518, 3.561], [-2.518, -10.071, 3.561], [-2.518, -7.553, 3.561], [-5.036, -7.553, 3.561], [-5.044, -1.26, 4.389], [-5.032, -6.3, 4.407], [-2.519, -1.255, 4.41], [-2.52, -6.294, 4.406], [-5.03, -3.776, 4.475], [-2.51, -3.779, 4.489], [-2.521, -8.82, 4.503], [-5.035, -8.807, 4.506], [-1.241, -1.238, 5.25], [-3.809, -1.253, 5.247], [-3.775, -6.298, 5.265], [-6.292, -6.29, 5.26], [-1.227, -3.774, 5.401], [-3.794, -3.779, 5.406], [-3.77, -8.814, 5.44], [-6.301, -8.821, 5.437], [-1.268, -2.466, 6.226], [-3.785, -5.106, 6.22], [-6.277, -5.102, 6.22], [-3.796, -2.474, 6.245], [-3.773, -7.463, 6.263], [-6.299, -7.466, 6.252], [-1.253, -0.086, 6.272], [-3.785, -0.098, 6.267], [-2.528, -2.076, 6.812], [-2.507, -5.31, 6.991], [-5.034, -7.203, 7.033], [-2.517, -0.59, 7.046], [-5.033, -0.404, 7.069], [-2.517, -6.973, 7.09], [-5.032, -5.55, 7.073], [-5.066, -2.088, 7.116], [-2.519, -4.516, 8.156], [-5.063, -7.941, 8.27], [-2.547, -9.851, 8.358], [-5.116, -2.476, 8.42], [-2.501, -0.695, 8.44], [-5.072, -5.338, 8.453], [-2.555, -7.064, 8.485], [-3.487, -8.313, 9.465], [-5.926, -3.953, 9.432], [-3.44, -5.449, 9.483], [-5.959, -6.82, 9.508], [-0.883, -1.094, 9.504], [-6.001, -9.7, 9.518], [-1.782, -5.393, 10.399], [-6.851, -8.291, 10.424], [-4.327, -9.71, 10.418], [-4.307, -6.841, 10.434], [-4.308, -4.044, 10.365], [-1.639, -2.538, 10.365], [-4.316, -1.009, 10.426], [-4.302, -3.996, 12.315], [-1.718, -2.523, 12.32], [-4.306, -1.031, 12.365], [-4.302, -6.855, 12.415], [-1.794, -5.387, 12.386], [-4.32, -9.708, 12.41], [-6.829, -8.268, 12.416], [-4.296, -3.956, 14.334], [-1.78, -2.505, 14.345], [-4.286, -1.069, 14.375], [-4.288, -6.843, 14.397], [-1.78, -5.404, 14.371], [-4.29, -9.715, 14.401], [-6.81, -8.276, 14.406], [-5.137, -2.513, 15.286], [-2.618, -1.082, 15.323], [-2.618, -9.718, 15.344], [-5.136, -5.396, 15.305], [-2.626, -3.951, 15.282], [-5.135, -8.274, 15.341], [-2.614, -6.836, 15.336], [-0.943, -1.09, 16.284], [-5.978, -9.715, 16.28], [-3.462, -8.268, 16.284], [-5.985, -3.948, 16.19], [-3.461, -2.522, 16.244], [-5.977, -6.83, 16.293], [-3.459, -5.387, 16.25], [-3.453, -5.384, 18.25], [-5.898, -3.955, 18.149], [-3.455, -2.517, 18.242], [-3.478, -8.263, 18.275], [-6.007, -6.832, 18.31], [-0.97, -1.081, 18.299], [-5.994, -9.724, 18.272]]}, "structure_relaxed_in_r2scan": {"lattice_angstrom": [[-5.035, 0.0, 0.0], [-2.518, -10.071, 0.0], [0.971, -2.702, 31.654]], "species": ["O", "O", "O", "O", "O", "O", "O", "Co", "Co", "Co", "Co", "Co", "Co", "Co", "O", "O", "O", "O", "O", "O", "O", "O", "C", "C", "C", "C", "C", "C", "C", "C", "C", "C", "C", "C", "C", "C", "C", "C", "C", "C", "C", "C", "C", "C", "C", "C", "C", "C", "C", "C", "C", "C", "C", "C", "C", "C", "C", "C", "C", "C", "C", "C", "C", "C", "C", "C", "C", "C", "C", "C", "C", "C", "C", "C", "C", "C", "C", "C", "C", "C", "C", "C", "C", "C", "C", "C", "C", "C", "C", "C", "C", "C", "C", "C", "C", "C", "C", "C", "C", "C", "C", "C", "C", "C", "C", "C", "C", "C", "C", "C", "C", "C", "C", "C", "C", "C", "C", "C", "C", "C", "C", "C", "C", "C", "C", "C", "C", "C", "C", "C", "C", "C", "C", "C", "C", "C", "C", "C", "C", "C", "C", "C", "C", "C", "C", "C", "C", "C", "C", "C", "C", "C", "C", "C", "C", "C", "C", "C", "C", "C", "C", "C", "C", "C", "C", "C", "O", "O", "O", "O", "O", "O", "O", "Co", "Co", "Co", "Co", "Co", "Co", "O", "O", "O", "O", "O", "O", "O", "Pt", "Pt", "Pt", "Pt", "Pt", "Pt", "Pt", "O", "O", "O", "O", "O", "O", "O", "Co", "Co", "Co", "Co", "Co", "Co", "Co", "O", "O", "O", "O", "O", "O", "O", "Pt", "Pt", "Pt", "Pt", "Pt", "Pt", "Pt"], "cartesian_positions_angstrom": [[-1.755, -1.253, -11.556], [-1.954, -7.005, -11.381], [-6.939, -9.893, -11.411], [-4.476, -5.562, -11.378], [-4.423, -2.652, -11.398], [-4.493, -8.478, -11.33], [-1.984, -4.092, -11.315], [-5.273, -10.124, -10.528], [-2.754, -2.433, -10.52], [-2.818, -5.618, -10.443], [-5.276, -1.226, -10.48], [-5.334, -6.959, -10.445], [-2.795, -8.466, -10.393], [-5.318, -4.096, -10.385], [-6.254, -5.367, -9.376], [-3.738, -7.218, -9.374], [-1.236, -2.534, -9.341], [-3.77, -10.02, -9.334], [-3.921, -0.058, -9.172], [-3.787, -4.771, -9.138], [-6.297, -7.838, -9.143], [-3.898, -2.511, -9.146], [-6.295, -5.552, -7.982], [-3.773, -7.038, -7.979], [-1.257, -0.428, -7.987], [-1.251, -2.081, -7.988], [-3.782, -5.394, -7.919], [-6.303, -7.198, -7.927], [-3.78, -0.428, -7.91], [-3.772, -2.099, -7.902], [-2.509, -5.112, -7.133], [-2.531, -7.47, -7.13], [-5.052, -5.115, -7.134], [-2.506, -0.069, -7.144], [-5.031, -7.473, -7.138], [-5.044, -0.081, -7.122], [-2.499, -2.439, -7.134], [-5.042, -2.437, -7.119], [-5.022, -8.808, -6.32], [-2.502, -3.774, -6.317], [-2.532, -8.812, -6.317], [-5.051, -3.775, -6.315], [-2.518, -6.29, -6.147], [-5.032, -6.295, -6.151], [-2.503, -1.252, -6.156], [-5.057, -1.259, -6.144], [-6.296, -8.807, -5.396], [-3.777, -3.776, -5.395], [-3.776, -8.81, -5.384], [-1.259, -3.779, -5.382], [-6.292, -6.299, -5.298], [-3.778, -6.288, -5.293], [-3.777, -1.257, -5.304], [-1.263, -1.259, -5.286], [-3.776, -5.023, -4.451], [-1.259, -5.03, -4.45], [-6.293, -10.061, -4.456], [-3.776, -7.559, -4.45], [-6.294, -7.561, -4.451], [-3.776, -2.524, -4.455], [-3.778, -10.061, -4.447], [-1.26, -2.528, -4.445], [-5.036, -10.071, -3.561], [-5.036, -7.553, -3.561], [-5.036, -5.036, -3.561], [-2.518, -10.071, -3.561], [-2.518, -7.553, -3.561], [-2.518, -5.036, -3.561], [-2.518, -2.518, -3.561], [-5.036, -2.518, -3.561], [-5.036, -8.812, -2.67], [-5.036, -6.294, -2.67], [-5.036, -3.777, -2.67], [-2.518, -8.812, -2.67], [-2.518, -6.294, -2.67], [-2.518, -3.777, -2.67], [-2.518, -1.259, -2.67], [-5.036, -1.259, -2.67], [-1.259, -1.259, -1.78], [-3.777, -8.812, -1.78], [-3.777, -6.294, -1.78], [-3.777, -1.259, -1.78], [-6.294, -8.812, -1.78], [-6.294, -6.294, -1.78], [-1.259, -3.777, -1.78], [-3.777, -3.777, -1.78], [-3.777, -10.071, -0.89], [-3.777, -7.553, -0.89], [-3.777, -5.036, -0.89], [-3.777, 0.0, -0.89], [-6.294, -7.553, -0.89], [-6.294, -5.036, -0.89], [-1.259, -2.518, -0.89], [-3.777, -2.518, -0.89], [-5.036, -2.518, 0.0], [-2.518, -10.071, 0.0], [-2.518, -7.553, 0.0], [-2.518, -2.518, 0.0], [-5.036, -10.071, 0.0], [-5.036, -7.553, 0.0], [-5.036, -5.036, 0.0], [-2.518, -5.036, 0.0], [-5.036, -1.259, 0.89], [-2.518, -8.812, 0.89], [-2.518, -6.294, 0.89], [-2.518, -1.259, 0.89], [-5.036, -8.812, 0.89], [-5.036, -6.294, 0.89], [-5.036, -3.777, 0.89], [-2.518, -3.777, 0.89], [-3.777, -3.777, 1.78], [-3.777, -1.259, 1.78], [-6.294, -8.812, 1.78], [-1.259, -3.777, 1.78], [-1.259, -1.259, 1.78], [-3.777, -8.812, 1.78], [-3.777, -6.294, 1.78], [-6.294, -6.294, 1.78], [-3.777, -2.518, 2.67], [-6.294, -10.071, 2.67], [-6.294, -7.553, 2.67], [-1.259, -2.518, 2.67], [-3.777, -10.071, 2.67], [-3.777, -7.553, 2.67], [-3.777, -5.036, 2.67], [-1.259, -5.036, 2.67], [-2.518, -5.036, 3.561], [-2.518, -2.518, 3.561], [-5.036, -10.071, 3.561], [-5.036, -5.036, 3.561], [-5.036, -2.518, 3.561], [-2.518, -10.071, 3.561], [-2.518, -7.553, 3.561], [-5.036, -7.553, 3.561], [-5.035, -1.256, 4.397], [-5.036, -6.299, 4.407], [-2.525, -1.256, 4.411], [-2.518, -6.294, 4.41], [-5.035, -3.776, 4.479], [-2.52, -3.781, 4.494], [-2.516, -8.82, 4.508], [-5.028, -8.808, 4.511], [-1.244, -1.258, 5.247], [-3.802, -1.255, 5.265], [-3.78, -6.288, 5.263], [-6.292, -6.296, 5.263], [-1.235, -3.773, 5.402], [-3.802, -3.78, 5.411], [-3.765, -8.814, 5.447], [-6.295, -8.82, 5.442], [-1.255, -2.463, 6.227], [-3.792, -5.1, 6.227], [-6.273, -5.099, 6.216], [-3.79, -2.472, 6.246], [-3.765, -7.46, 6.259], [-6.308, -7.471, 6.26], [-1.254, -0.096, 6.254], [-3.784, -0.093, 6.275], [-2.521, -2.093, 6.843], [-2.508, -5.297, 6.994], [-5.036, -7.209, 7.032], [-2.512, -0.598, 7.052], [-5.041, -0.4, 7.075], [-2.52, -6.959, 7.097], [-5.037, -5.554, 7.084], [-5.058, -2.081, 7.127], [-2.519, -4.51, 8.152], [-5.065, -7.926, 8.267], [-2.529, -9.843, 8.358], [-5.095, -2.455, 8.44], [-2.48, -0.654, 8.441], [-5.066, -5.331, 8.465], [-2.555, -7.06, 8.491], [-3.485, -8.307, 9.48], [-5.895, -3.92, 9.461], [-3.437, -5.426, 9.498], [-5.962, -6.814, 9.519], [-0.868, -1.082, 9.53], [-5.996, -9.698, 9.538], [-1.766, -5.377, 10.41], [-6.849, -8.288, 10.437], [-4.321, -9.685, 10.439], [-4.304, -6.834, 10.441], [-4.272, -4.002, 10.38], [-1.654, -2.524, 10.379], [-4.288, -1.022, 10.44], [-4.301, -4.01, 12.334], [-1.7, -2.516, 12.337], [-4.305, -1.001, 12.38], [-4.307, -6.852, 12.423], [-1.785, -5.39, 12.397], [-4.31, -9.692, 12.426], [-6.832, -8.257, 12.428], [-4.296, -3.95, 14.351], [-1.778, -2.5, 14.357], [-4.293, -1.06, 14.391], [-4.294, -6.843, 14.409], [-1.783, -5.4, 14.383], [-4.296, -9.702, 14.415], [-6.815, -8.265, 14.418], [-5.14, -2.508, 15.302], [-2.62, -1.076, 15.33], [-2.622, -9.708, 15.353], [-5.138, -5.389, 15.314], [-2.623, -3.944, 15.296], [-5.141, -8.267, 15.36], [-2.621, -6.828, 15.349], [-0.948, -1.08, 16.288], [-5.986, -9.713, 16.292], [-3.469, -8.264, 16.298], [-5.981, -3.947, 16.202], [-3.46, -2.515, 16.25], [-5.985, -6.821, 16.302], [-3.462, -5.379, 16.261], [-3.457, -5.377, 18.255], [-5.889, -3.951, 18.166], [-3.456, -2.514, 18.243], [-3.494, -8.248, 18.289], [-6.008, -6.832, 18.314], [-0.969, -1.072, 18.3], [-6.006, -9.725, 18.284]]}}, {"contact_face": "(0001)", "contact_strains_percent": [5.2, -1.7], "area_angstrom2": 57.1, "formula": "C179Co23O49Pt16", "electron_barrier_eV": 3.08, "hole_barrier_eV": 2.22, "interface_energy_J_per_m2": 2.47, "rough_electron_barriers_at_the_semiconductors_upper_and_lower_faces_from_the_field_in_its_middle_eV": [3.21, 2.94], "k_mesh": [6, 4, 1], "largest_force_eV_per_angstrom": 0.252, "relaxation_settled": true, "thickest_mixed_layer_angstrom": 0.2, "contact_atoms": 88, "contact_atoms_over_3.6_angstrom_from_the_semiconductors": 47, "structure_from_the_learned_potential": {"lattice_angstrom": [[2.518, 5.035, 0.0], [-10.071, 2.518, 0.0], [-4.351, 0.28, 33.43]], "species": ["O", "O", "O", "O", "O", "O", "O", "O", "Co", "Co", "Co", "Co", "Co", "Co", "Co", "Co", "O", "O", "O", "O", "O", "O", "O", "O", "C", "C", "C", "C", "C", "C", "C", "C", "O", "C", "C", "C", "C", "C", "C", "C", "C", "C", "C", "C", "C", "C", "C", "C", "C", "C", "C", "C", "C", "C", "C", "C", "C", "C", "C", "C", "C", "C", "C", "C", "C", "C", "C", "C", "C", "C", "C", "C", "C", "C", "C", "C", "C", "C", "C", "C", "C", "C", "C", "C", "C", "C", "C", "C", "C", "C", "C", "C", "C", "C", "C", "C", "C", "C", "C", "C", "C", "C", "C", "C", "C", "C", "C", "C", "C", "C", "C", "C", "C", "C", "C", "C", "C", "C", "C", "C", "C", "C", "C", "C", "C", "C", "C", "C", "C", "C", "C", "C", "C", "C", "C", "C", "C", "C", "C", "C", "C", "C", "C", "C", "C", "C", "C", "C", "C", "C", "C", "C", "C", "C", "C", "C", "C", "C", "C", "C", "C", "C", "C", "C", "C", "C", "C", "C", "C", "C", "C", "C", "C", "C", "C", "C", "C", "C", "C", "C", "C", "C", "C", "C", "C", "C", "C", "C", "C", "C", "C", "C", "C", "C", "C", "C", "C", "C", "C", "C", "C", "C", "C", "C", "O", "O", "O", "O", "O", "O", "O", "O", "Co", "Co", "Co", "Co", "Co", "Co", "Co", "O", "O", "O", "O", "O", "O", "O", "O", "Pt", "Pt", "Pt", "Pt", "Pt", "Pt", "Pt", "Pt", "O", "O", "O", "O", "O", "O", "O", "O", "Co", "Co", "Co", "Co", "Co", "Co", "Co", "Co", "O", "O", "O", "O", "O", "O", "O", "O", "Pt", "Pt", "Pt", "Pt", "Pt", "Pt", "Pt", "Pt"], "cartesian_positions_angstrom": [[-0.714, 4.461, -12.286], [2.093, 4.39, -12.276], [-2.012, 1.934, -12.27], [0.819, 1.916, -12.241], [-3.493, 4.532, -12.227], [-4.774, 2.064, -12.183], [-6.379, 4.482, -12.169], [-7.702, 1.999, -12.156], [-0.56, 2.806, -11.357], [-6.261, 2.882, -11.307], [0.596, 5.296, -11.336], [-2.138, 5.414, -11.315], [-9.237, 2.79, -11.292], [-3.312, 2.876, -11.274], [-7.876, 5.281, -11.263], [-4.95, 5.33, -11.22], [-0.754, 1.204, -10.295], [-1.757, 3.756, -10.302], [-3.625, 6.326, -10.221], [-6.448, 6.169, -10.217], [0.988, 3.727, -10.11], [-3.483, 1.294, -10.1], [-8.348, 3.752, -9.997], [-4.238, 3.799, -9.99], [-0.697, 1.254, -8.908], [-1.828, 3.771, -8.908], [-3.29, 6.352, -8.868], [-6.77, 6.226, -8.865], [1.623, 3.742, -8.828], [-4.136, 1.308, -8.828], [-9.088, 3.783, -8.791], [-3.509, 3.796, -8.787], [-6.28, 3.776, -8.748], [-1.265, 2.517, -8.115], [1.353, 5.027, -8.065], [-1.356, 5.047, -8.073], [-8.864, 2.489, -8.015], [-6.244, 2.561, -7.998], [-3.723, 5.074, -8.004], [-6.347, 4.987, -7.995], [-3.793, 2.533, -7.972], [-8.797, 5.032, -7.97], [-0.006, 5.053, -7.232], [-7.555, 2.479, -7.157], [-2.514, 2.444, -7.134], [-5.038, 5.066, -7.152], [-0.008, 2.589, -7.142], [-5.027, 2.565, -7.066], [-2.518, 5.047, -7.068], [-7.548, 7.55, -7.07], [-7.562, 4.99, -7.067], [0.002, 3.81, -6.272], [-2.515, 1.238, -6.248], [-5.036, 6.292, -6.242], [-0.008, 1.276, -6.231], [-2.501, 3.767, -6.232], [-5.025, 3.799, -6.212], [-7.565, 3.752, -6.221], [-7.566, 6.289, -6.203], [-5.035, 1.268, -6.196], [-1.247, 3.786, -5.355], [-1.256, 1.258, -5.345], [-3.76, 3.772, -5.336], [1.247, 3.78, -5.338], [-6.3, 6.291, -5.338], [-8.822, 3.777, -5.332], [-6.298, 3.78, -5.336], [-3.782, 6.296, -5.328], [-3.774, 1.25, -5.335], [-1.259, 2.526, -4.458], [1.253, 2.522, -4.447], [1.259, 5.036, -4.452], [-6.293, 2.522, -4.447], [-6.295, 5.037, -4.446], [-3.772, 2.513, -4.447], [-1.259, 5.031, -4.448], [-3.771, 5.031, -4.447], [-8.816, 2.514, -4.448], [-7.553, 2.518, -3.561], [-7.553, 5.036, -3.561], [-5.036, 2.518, -3.561], [-5.036, 5.036, -3.561], [-2.518, 2.518, -3.561], [-2.518, 5.036, -3.561], [0.0, 0.0, -3.561], [0.0, 2.518, -3.561], [0.0, 5.036, -3.561], [-7.553, 3.777, -2.67], [-7.553, 6.294, -2.67], [-5.036, 3.777, -2.67], [-5.036, 6.294, -2.67], [-2.518, 3.777, -2.67], [-5.036, 1.259, -2.67], [0.0, 1.259, -2.67], [0.0, 3.777, -2.67], [-2.518, 1.259, -2.67], [-3.777, 6.294, -1.78], [-6.294, 3.777, -1.78], [-3.777, 1.259, -1.78], [-3.777, 3.777, -1.78], [-1.259, 1.259, -1.78], [-1.259, 3.777, -1.78], [-6.294, 6.294, -1.78], [-8.812, 3.777, -1.78], [1.259, 3.777, -1.78], [-6.294, 2.518, -0.89], [-6.294, 5.036, -0.89], [-3.777, 2.518, -0.89], [-3.777, 5.036, -0.89], [-1.259, 2.518, -0.89], [-1.259, 5.036, -0.89], [-8.812, 2.518, -0.89], [1.259, 2.518, -0.89], [1.259, 5.036, -0.89], [-2.518, 5.036, 0.0], [-5.036, 2.518, 0.0], [0.0, 5.036, 0.0], [-2.518, 2.518, 0.0], [0.0, 0.0, 0.0], [0.0, 2.518, 0.0], [-5.036, 5.036, 0.0], [-7.553, 2.518, 0.0], [-7.553, 5.036, 0.0], [-2.518, 6.294, 0.89], [-5.036, 3.777, 0.89], [-2.518, 1.259, 0.89], [-2.518, 3.777, 0.89], [0.0, 1.259, 0.89], [0.0, 3.777, 0.89], [-5.036, 6.294, 0.89], [-7.553, 3.777, 0.89], [-7.553, 6.294, 0.89], [-1.259, 3.777, 1.78], [-3.777, 1.259, 1.78], [1.259, 3.777, 1.78], [-1.259, 1.259, 1.78], [-6.294, 6.294, 1.78], [-8.812, 3.777, 1.78], [-3.777, 3.777, 1.78], [-3.777, 6.294, 1.78], [-6.294, 3.777, 1.78], [-1.259, 5.036, 2.67], [-3.777, 2.518, 2.67], [1.259, 5.036, 2.67], [-1.259, 2.518, 2.67], [-8.812, 2.518, 2.67], [1.259, 2.518, 2.67], [-3.777, 5.036, 2.67], [-6.294, 2.518, 2.67], [-6.294, 5.036, 2.67], [0.0, 2.518, 3.561], [0.0, 5.036, 3.561], [-7.553, 5.036, 3.561], [0.0, 0.0, 3.561], [-5.036, 5.036, 3.561], [-7.553, 2.518, 3.561], [-2.518, 2.518, 3.561], [-2.518, 5.036, 3.561], [-5.036, 2.518, 3.561], [-5.044, 6.292, 4.44], [-7.557, 3.773, 4.445], [-7.547, 6.3, 4.443], [0.006, 1.256, 4.449], [0.01, 3.78, 4.451], [-2.519, 6.288, 4.452], [-2.525, 1.263, 4.449], [-5.042, 3.773, 4.454], [-2.52, 3.781, 4.452], [-3.784, 6.286, 5.308], [-1.261, 1.266, 5.309], [-6.31, 3.794, 5.32], [1.278, 3.765, 5.323], [-6.294, 6.322, 5.346], [-3.775, 3.762, 5.353], [-1.256, 3.803, 5.341], [-8.805, 3.755, 5.353], [-3.778, 1.258, 5.373], [-6.315, 2.506, 6.144], [1.26, 5.036, 6.163], [-1.238, 2.568, 6.188], [-3.792, 5.005, 6.204], [-6.318, 5.126, 6.225], [-8.802, 4.97, 6.219], [-3.782, 2.49, 6.286], [-1.245, 5.066, 6.295], [-8.813, 2.508, 6.311], [0.009, 2.505, 7.071], [-5.036, 5.052, 7.106], [-5.1, 2.511, 7.108], [2.436, 5.022, 7.144], [0.085, 5.041, 7.14], [-7.47, 2.516, 7.147], [-7.563, 5.038, 7.186], [-2.558, 5.046, 7.172], [-2.427, 2.53, 7.169], [-5.484, 3.789, 7.711], [0.318, 3.745, 7.896], [-0.308, 1.262, 7.914], [-6.981, 3.786, 7.943], [-2.662, 3.777, 7.953], [-2.963, 6.304, 7.971], [-8.087, 6.274, 7.997], [-1.98, 1.282, 7.984], [-4.673, 6.306, 7.992], [-3.31, 3.756, 9.059], [-0.448, 3.76, 9.113], [0.4, 1.272, 9.146], [-5.167, 6.297, 9.268], [-5.022, 1.328, 9.298], [-6.902, 3.766, 9.339], [-2.187, 1.305, 9.357], [-7.952, 6.319, 9.381], [-0.726, 2.201, 10.362], [-6.665, 7.2, 10.358], [-3.573, 2.214, 10.35], [0.576, 4.698, 10.4], [-6.408, 2.16, 10.4], [-2.328, 4.752, 10.408], [-7.988, 4.7, 10.445], [-2.165, 3.09, 11.276], [-0.923, 5.578, 11.302], [0.652, 3.055, 11.325], [-0.596, 0.552, 11.331], [-4.987, 2.975, 11.27], [-7.846, 3.032, 11.332], [-6.645, 5.613, 11.33], [-3.724, 5.6, 11.321], [-0.907, 5.575, 13.303], [-2.178, 3.064, 13.295], [-4.988, 3.032, 13.244], [-7.834, 3.043, 13.318], [-0.598, 0.545, 13.325], [-3.736, 5.583, 13.265], [-6.63, 5.598, 13.28], [0.634, 3.062, 13.329], [-0.909, 5.578, 15.295], [-2.169, 3.061, 15.293], [-5.012, 3.067, 15.27], [-7.846, 3.064, 15.305], [-0.603, 0.545, 15.319], [-3.764, 5.576, 15.277], [-6.592, 5.585, 15.294], [0.654, 3.064, 15.322], [-0.786, 3.918, 16.262], [-2.046, 1.397, 16.26], [-4.885, 1.396, 16.227], [-5.197, 6.431, 16.241], [-8.025, 6.435, 16.272], [-3.623, 3.913, 16.227], [-6.451, 3.917, 16.233], [-9.284, 3.915, 16.267], [-0.656, 2.254, 17.222], [0.601, 4.775, 17.236], [-2.238, 4.768, 17.186], [-5.059, 4.763, 17.174], [-7.887, 4.772, 17.21], [-3.498, 2.246, 17.19], [-6.318, 2.249, 17.179], [-6.632, 7.289, 17.224], [-3.501, 2.212, 19.18], [-2.244, 4.72, 19.17], [-5.064, 4.753, 19.156], [-7.879, 4.805, 19.201], [-0.649, 2.253, 19.224], [-6.331, 2.232, 19.166], [-6.63, 7.337, 19.22], [0.581, 4.784, 19.243]]}, "structure_relaxed_in_r2scan": {"lattice_angstrom": [[2.518, 5.035, 0.0], [-10.071, 2.518, 0.0], [-4.405, 0.247, 33.437]], "species": ["O", "O", "O", "O", "O", "O", "O", "O", "Co", "Co", "Co", "Co", "Co", "Co", "Co", "Co", "O", "O", "O", "O", "O", "O", "O", "O", "C", "C", "C", "C", "C", "C", "C", "C", "O", "C", "C", "C", "C", "C", "C", "C", "C", "C", "C", "C", "C", "C", "C", "C", "C", "C", "C", "C", "C", "C", "C", "C", "C", "C", "C", "C", "C", "C", "C", "C", "C", "C", "C", "C", "C", "C", "C", "C", "C", "C", "C", "C", "C", "C", "C", "C", "C", "C", "C", "C", "C", "C", "C", "C", "C", "C", "C", "C", "C", "C", "C", "C", "C", "C", "C", "C", "C", "C", "C", "C", "C", "C", "C", "C", "C", "C", "C", "C", "C", "C", "C", "C", "C", "C", "C", "C", "C", "C", "C", "C", "C", "C", "C", "C", "C", "C", "C", "C", "C", "C", "C", "C", "C", "C", "C", "C", "C", "C", "C", "C", "C", "C", "C", "C", "C", "C", "C", "C", "C", "C", "C", "C", "C", "C", "C", "C", "C", "C", "C", "C", "C", "C", "C", "C", "C", "C", "C", "C", "C", "C", "C", "C", "C", "C", "C", "C", "C", "C", "C", "C", "C", "C", "C", "C", "C", "C", "C", "C", "C", "C", "C", "C", "C", "C", "C", "C", "C", "C", "C", "C", "O", "O", "O", "O", "O", "O", "O", "O", "Co", "Co", "Co", "Co", "Co", "Co", "Co", "O", "O", "O", "O", "O", "O", "O", "O", "Pt", "Pt", "Pt", "Pt", "Pt", "Pt", "Pt", "Pt", "O", "O", "O", "O", "O", "O", "O", "O", "Co", "Co", "Co", "Co", "Co", "Co", "Co", "Co", "O", "O", "O", "O", "O", "O", "O", "O", "Pt", "Pt", "Pt", "Pt", "Pt", "Pt", "Pt", "Pt"], "cartesian_positions_angstrom": [[-0.693, 4.47, -12.316], [2.092, 4.406, -12.313], [-1.989, 1.963, -12.297], [0.832, 1.928, -12.275], [-3.482, 4.544, -12.249], [-4.759, 2.084, -12.213], [-6.357, 4.494, -12.203], [-7.695, 2.04, -12.187], [-0.544, 2.821, -11.376], [-6.244, 2.906, -11.337], [0.597, 5.322, -11.36], [-2.119, 5.427, -11.35], [-9.235, 2.796, -11.329], [-3.299, 2.882, -11.307], [-7.856, 5.286, -11.305], [-4.956, 5.352, -11.251], [-0.764, 1.224, -10.292], [-1.732, 3.772, -10.301], [-3.627, 6.339, -10.235], [-6.447, 6.171, -10.234], [1.005, 3.732, -10.118], [-3.483, 1.293, -10.096], [-8.358, 3.753, -9.997], [-4.204, 3.808, -9.994], [-0.689, 1.255, -8.91], [-1.822, 3.773, -8.914], [-3.301, 6.353, -8.888], [-6.777, 6.22, -8.884], [1.619, 3.742, -8.848], [-4.138, 1.302, -8.842], [-9.079, 3.768, -8.804], [-3.501, 3.794, -8.794], [-6.292, 3.775, -8.741], [-1.262, 2.517, -8.11], [1.355, 5.028, -8.067], [-1.352, 5.043, -8.068], [-8.869, 2.474, -8.02], [-6.242, 2.56, -8.001], [-3.721, 5.077, -8.012], [-6.352, 4.987, -7.996], [-3.785, 2.527, -7.976], [-8.797, 5.029, -7.982], [0.002, 5.038, -7.226], [-7.556, 2.484, -7.166], [-2.512, 2.45, -7.139], [-5.036, 5.07, -7.162], [-0.006, 2.583, -7.143], [-5.024, 2.561, -7.074], [-2.519, 5.048, -7.068], [-7.55, 7.536, -7.068], [-7.567, 4.987, -7.07], [-0.001, 3.8, -6.264], [-2.518, 1.237, -6.258], [-5.035, 6.295, -6.247], [-0.012, 1.268, -6.233], [-2.508, 3.766, -6.23], [-5.029, 3.8, -6.223], [-7.56, 3.748, -6.221], [-7.558, 6.279, -6.201], [-5.031, 1.27, -6.199], [-1.253, 3.783, -5.35], [-1.265, 1.255, -5.349], [-3.771, 3.778, -5.338], [1.252, 3.779, -5.34], [-6.292, 6.293, -5.337], [-8.821, 3.773, -5.339], [-6.295, 3.775, -5.336], [-3.779, 6.296, -5.335], [-3.77, 1.253, -5.337], [-1.258, 2.52, -4.457], [1.254, 2.517, -4.45], [1.259, 5.035, -4.453], [-6.293, 2.517, -4.448], [-6.295, 5.036, -4.449], [-3.772, 2.516, -4.451], [-1.258, 5.034, -4.449], [-3.774, 5.034, -4.448], [-8.815, 2.518, -4.448], [-7.553, 2.518, -3.561], [-7.553, 5.036, -3.561], [-5.036, 2.518, -3.561], [-5.036, 5.036, -3.561], [-2.518, 2.518, -3.561], [-2.518, 5.036, -3.561], [0.0, 0.0, -3.561], [0.0, 2.518, -3.561], [0.0, 5.036, -3.561], [-7.553, 3.777, -2.67], [-7.553, 6.294, -2.67], [-5.036, 3.777, -2.67], [-5.036, 6.294, -2.67], [-2.518, 3.777, -2.67], [-5.036, 1.259, -2.67], [0.0, 1.259, -2.67], [0.0, 3.777, -2.67], [-2.518, 1.259, -2.67], [-3.777, 6.294, -1.78], [-6.294, 3.777, -1.78], [-3.777, 1.259, -1.78], [-3.777, 3.777, -1.78], [-1.259, 1.259, -1.78], [-1.259, 3.777, -1.78], [-6.294, 6.294, -1.78], [-8.812, 3.777, -1.78], [1.259, 3.777, -1.78], [-6.294, 2.518, -0.89], [-6.294, 5.036, -0.89], [-3.777, 2.518, -0.89], [-3.777, 5.036, -0.89], [-1.259, 2.518, -0.89], [-1.259, 5.036, -0.89], [-8.812, 2.518, -0.89], [1.259, 2.518, -0.89], [1.259, 5.036, -0.89], [-2.518, 5.036, 0.0], [-5.036, 2.518, 0.0], [0.0, 5.036, 0.0], [-2.518, 2.518, 0.0], [0.0, 0.0, 0.0], [0.0, 2.518, 0.0], [-5.036, 5.036, 0.0], [-7.553, 2.518, 0.0], [-7.553, 5.036, 0.0], [-2.518, 6.294, 0.89], [-5.036, 3.777, 0.89], [-2.518, 1.259, 0.89], [-2.518, 3.777, 0.89], [0.0, 1.259, 0.89], [0.0, 3.777, 0.89], [-5.036, 6.294, 0.89], [-7.553, 3.777, 0.89], [-7.553, 6.294, 0.89], [-1.259, 3.777, 1.78], [-3.777, 1.259, 1.78], [1.259, 3.777, 1.78], [-1.259, 1.259, 1.78], [-6.294, 6.294, 1.78], [-8.812, 3.777, 1.78], [-3.777, 3.777, 1.78], [-3.777, 6.294, 1.78], [-6.294, 3.777, 1.78], [-1.259, 5.036, 2.67], [-3.777, 2.518, 2.67], [1.259, 5.036, 2.67], [-1.259, 2.518, 2.67], [-8.812, 2.518, 2.67], [1.259, 2.518, 2.67], [-3.777, 5.036, 2.67], [-6.294, 2.518, 2.67], [-6.294, 5.036, 2.67], [0.0, 2.518, 3.561], [0.0, 5.036, 3.561], [-7.553, 5.036, 3.561], [0.0, 0.0, 3.561], [-5.036, 5.036, 3.561], [-7.553, 2.518, 3.561], [-2.518, 2.518, 3.561], [-2.518, 5.036, 3.561], [-5.036, 2.518, 3.561], [-5.036, 6.294, 4.442], [-7.553, 3.775, 4.449], [-7.551, 6.3, 4.444], [0.007, 1.255, 4.448], [-0.002, 3.78, 4.45], [-2.51, 6.291, 4.451], [-2.524, 1.26, 4.456], [-5.032, 3.777, 4.454], [-2.514, 3.779, 4.46], [-3.778, 6.279, 5.307], [-1.256, 1.269, 5.318], [-6.298, 3.795, 5.331], [1.268, 3.762, 5.322], [-6.295, 6.327, 5.344], [-3.769, 3.751, 5.358], [-1.257, 3.803, 5.358], [-8.804, 3.757, 5.355], [-3.777, 1.253, 5.38], [-6.302, 2.502, 6.152], [1.266, 5.031, 6.167], [-1.246, 2.564, 6.208], [-3.794, 5.002, 6.203], [-6.304, 5.129, 6.236], [-8.793, 4.972, 6.226], [-3.773, 2.48, 6.294], [-1.255, 5.061, 6.31], [-8.805, 2.517, 6.308], [0.012, 2.509, 7.07], [-5.036, 5.051, 7.109], [-5.106, 2.51, 7.115], [2.451, 5.023, 7.14], [0.081, 5.047, 7.137], [-7.464, 2.516, 7.143], [-7.55, 5.039, 7.192], [-2.577, 5.032, 7.179], [-2.447, 2.524, 7.182], [-5.441, 3.792, 7.781], [0.318, 3.751, 7.895], [-0.302, 1.264, 7.915], [-6.972, 3.786, 7.972], [-2.642, 3.774, 8.002], [-2.975, 6.297, 7.978], [-8.083, 6.283, 7.998], [-1.975, 1.272, 7.991], [-4.669, 6.304, 7.984], [-3.508, 3.74, 8.99], [-0.406, 3.77, 9.11], [0.389, 1.277, 9.146], [-5.189, 6.282, 9.257], [-5.068, 1.303, 9.316], [-6.99, 3.721, 9.346], [-2.19, 1.314, 9.366], [-7.96, 6.324, 9.388], [-0.726, 2.217, 10.361], [-6.677, 7.208, 10.378], [-3.622, 2.182, 10.349], [0.569, 4.714, 10.403], [-6.436, 2.148, 10.426], [-2.443, 4.725, 10.376], [-7.985, 4.722, 10.472], [-2.224, 3.066, 11.256], [-0.975, 5.527, 11.264], [0.645, 3.071, 11.334], [-0.604, 0.568, 11.343], [-5.014, 2.991, 11.27], [-7.872, 3.037, 11.361], [-6.632, 5.62, 11.35], [-3.784, 5.574, 11.343], [-0.932, 5.56, 13.276], [-2.221, 3.044, 13.276], [-5.014, 2.994, 13.24], [-7.86, 3.056, 13.333], [-0.611, 0.566, 13.327], [-3.754, 5.577, 13.271], [-6.688, 5.629, 13.283], [0.595, 3.074, 13.323], [-0.94, 5.571, 15.276], [-2.208, 3.047, 15.274], [-5.047, 3.06, 15.259], [-7.877, 3.065, 15.311], [-0.631, 0.547, 15.316], [-3.789, 5.574, 15.278], [-6.622, 5.587, 15.291], [0.623, 3.066, 15.308], [-0.82, 3.911, 16.241], [-2.078, 1.39, 16.248], [-4.914, 1.395, 16.217], [-5.227, 6.429, 16.241], [-8.057, 6.434, 16.263], [-3.657, 3.908, 16.214], [-6.481, 3.914, 16.233], [-9.316, 3.918, 16.264], [-0.693, 2.25, 17.214], [0.559, 4.768, 17.221], [-2.269, 4.758, 17.161], [-5.089, 4.758, 17.168], [-7.922, 4.775, 17.208], [-3.524, 2.24, 17.175], [-6.347, 2.243, 17.175], [-6.673, 7.291, 17.219], [-3.538, 2.198, 19.163], [-2.283, 4.699, 19.15], [-5.092, 4.74, 19.144], [-7.908, 4.796, 19.195], [-0.678, 2.245, 19.209], [-6.358, 2.235, 19.159], [-6.656, 7.331, 19.215], [0.522, 4.787, 19.232]]}}], "notes_on_the_results": {"notes": ["the search could add or remove atoms at the chemical potentials given, as if from a reservoir, and the interface energy includes what that gained; had the two crystals been their only source, with pure elements left over, the same cells would give 4.43 J/m², or less if those elements reacted in turn"]}, "run_times": ["structure search with the learned potential PET-MAD, 2 runs (221 to 267 atoms): 1,439 to 1,705 s each on 16 vCPUs (AMD EPYC).", "r²SCAN relaxation in our DFT code, 2 runs (221 to 267 atoms): 336 to 558 s each on 16 vCPUs (AMD EPYC).", "r²SCAN single point in our DFT code (221 atoms): 1,172 s on 16 vCPUs (AMD EPYC).", "r²SCAN single point in our DFT code (267 atoms): 392 s on 16 vCPUs (AMD EPYC)."]}